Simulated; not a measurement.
{"formula": "Ba3Mn2TaO9", "space_group": "C2/m", "property": "dielectric response", "method": {"name": "r²SCAN+U (U = 1.7 eV on Mn) finite displacements for the vibrations and the Born charges, by forces and Berry phases, and HSE06 perturbation theory for the electronic permittivity, at 0 K, in its magnetic order", "program": "dft", "known_error": "In our tests of this method on magnetic insulators in which HSE06 gave a value, most of them with a U, the electronic permittivity was typically 5% from the measured one (12 crystals, whose mean errors reached 10%), and the static one typically 7% (15, many measured at room temperature, whose mean errors reached 21%)."}, "notes": ["Perturbation theory here doesn't take r²SCAN with spin, so the electronic permittivity is HSE06's, on the same structure.", "The indices and the reflectance, at normal incidence, hold well below the gap and above the vibrations, and the polarisability is by Clausius and Mossotti's relation. A single permittivity is a mean over directions, and the single index and the reflectance follow from the mean electronic permittivity. The principal indices are listed lowest first, and the birefringence is their spread.", "Tensors have x along a and y in the plane of a and b, and a Born tensor is that of the atom at its site's listed position, with a row for each direction of the field. An element's sites are numbered in the structure's order.", "The listed frequencies are harmonic, at Γ and transverse, with each degenerate set given once, and a negative one is imaginary. Stability away from Γ wasn't calculated.", "The values leave out spin–orbit coupling.", "The remaining notes are on the crystal's structure and ground state.", "In our tests on oxides, the gap in r²SCAN with a U missed measured ones by 0.5 eV on average, and was about as often too wide as too narrow.", "r²SCAN+U can choose the wrong magnetic order, or give one to a crystal that really has none."], "caution": "Some of these results are doubtful; see the notes after them.", "structure": {"cell": {"a": 9.983, "b": 5.57, "c": 6.957, "beta": 92.72}, "sites": [["Ba", "2a", 0, 0, 0], ["Ba", "4i", 0.3324, 0, 0.674], ["Mn", "4i", 0.3347, 0, 0.1586], ["Ta", "2c", 0, 0, 0.5], ["O", "2b", 0, 0.5, 0], ["O", "4e", 0.25, 0.25, 0], ["O", "4i", 0.1589, 0, 0.3418], ["O", "8j", 0.0849, 0.2543, 0.6698]], "relaxed_in": "r²SCAN+U (U = 1.7 eV on Mn)", "starting_structure": "a calculated one from the Alexandria database"}, "values": {"static_permittivity": null, "electronic_permittivity": 7.22, "ionic_permittivity": null, "refractive_index": 2.69, "principal_refractive_indices": [2.363, 2.365, 3.236], "birefringence": 0.873, "reflectance_below_the_gap": 0.209, "electronic_polarisability_Å3_per_formula_unit": 31.1, "static_permittivity_tensor": null, "electronic_permittivity_tensor": [[9.18, 0, -2.16], [0, 5.58, 0], [-2.16, 0, 6.89]], "born_charges_e": [{"site": "Ba1", "mean": 2.7, "tensor": [[2.77, 0, 0.28], [0, 2.77, 0], [0, 0, 2.55]]}, {"site": "Ba2", "mean": 2.81, "tensor": [[2.79, 0, -0.14], [0, 2.77, 0], [-0.01, 0, 2.88]]}, {"site": "Mn", "mean": 4.12, "tensor": [[3.23, 0, 2.42], [0, 5.34, 0], [1.3, 0, 3.81]]}, {"site": "Ta", "mean": 8.77, "tensor": [[8.33, 0, -2.13], [0, 8.16, 0], [0.12, 0, 9.81]]}, {"site": "O1", "mean": 0.58, "tensor": [[3.09, 0, -3.18], [0, -1.68, 0], [-3.06, 0, 0.32]]}, {"site": "O2", "mean": -2.87, "tensor": [[-3.34, 2.89, -2.43], [1.05, -3.48, 1.47], [-0.07, 0.18, -1.78]]}, {"site": "O3", "mean": -3.99, "tensor": [[-5.91, 0, 2.85], [0, -2.08, 0], [2.55, 0, -3.97]]}, {"site": "O4", "mean": -3.05, "tensor": [[-1.93, -0.2, -0.09], [-1.0, -3.58, -1.58], [-1.15, -2.12, -3.64]]}], "infrared_active_frequencies_cm-1": [-300, 109, 115, 117, 154, 157, 160, 187, 195, 226, 234, 245, 255, 279, 289, 306, 307, 314, 315, 375, 384, 407, 426, 485, 497, 497, 589], "permittivity_that_each_adds": null, "other_optical_frequencies_cm-1": [117, 126, 126, 211, 213, 224, 289, 330, 348, 409, 413, 447, 531, 541, 783], "highest_polar_longitudinal_frequency_cm-1": 717}, "ground_state": {"method": "r²SCAN+U", "program": "dft", "energy_above_hull_meV_per_atom": 36, "magnetic_order": "antiferromagnetic"}, "notes_on_the_results": {"notes": ["In r²SCAN+U (U = 1.7 eV on Mn), a Born charge on O is over +5 e in one direction, as in very few of our runs. So the electrons may be near an instability, and these values far off.", "The static permittivity is too unsure to count as a result. A vibration at Γ is imaginary, at 300i cm⁻¹, so in r²SCAN+U the crystal would distort, unless zero-point motion or heat holds it. The ions' response holds only at a minimum. Moving the atoms along the vibration at 300i cm⁻¹ would lower the space group to Cm. From the electrons and the real vibrations alone, the static permittivity would be 31.7 along b, and from 33.7 to 35.6 in the plane of a and c, with a mean of 33.7. That leaves out a polar vibration that came out imaginary or at zero, so a real crystal's value may be far higher for a field along that vibration's dipole.", "The lowest optical vibration's kinetic energy is 97% O, and the highest one's 98% O.", "By site, the lowest vibration's kinetic energy is 81% O1 and 12% O3.", "Where the gap without exact exchange is narrow or closed, as it is here, HSE06's electronic permittivity can be far off.", "Whether it has a gap depends on its magnetic state, since it is a metal in at least one other that was tried.", "The structure's symmetry forbids piezoelectricity.", "For comparison, the crystal was relaxed again and calculated wholly in PBEsol, with a U of 3.9 eV on Mn. Its volume there is 1.5% smaller. Its gap on the k-mesh is then 0.87 eV. That gives a mean electronic permittivity of 9.80 and no firm static one, with the lowest vibration at 269i cm⁻¹. That relaxation, and any run in PBEsol with phonons or Berry phases, count in this record's times, but not in its values.", "The remaining notes are on the crystal's structure and ground state.", "The crystal's relaxation began in space group P-3m1 with 15 atoms in the primitive cell, and didn't keep that symmetry.", "Against the structure on which the magnetic orders were first compared, the lowest one's relaxation strains the crystal by up to 3.4% and shifts atoms by up to 0.09 Å."]}, "run_times": {"this_property": ["r²SCAN+U finite-difference Γ-point phonons with their ground state (30 atoms, 72 k-points, spin-polarised): 11 min on 16 vCPUs (AMD EPYC).", "r²SCAN+U single point with Berry-phase polarisation, 28 runs (30 atoms, 168 k-points, spin-polarised): 60 s to 4.3 min each on 16 vCPUs, summing to 59 min.", "HSE06 single point (30 atoms, 24 k-points, spin-polarised): 94 s on 16 vCPUs (Intel Xeon).", "HSE06 DFPT permittivity and Born charges with their ground state (30 atoms, 24 k-points, further k-points of its own for the field's response, spin-polarised): 65 min on 32 vCPUs (Intel Xeon).", "PBEsol+U single point, 2 runs (30 atoms, 24 k-points, spin-polarised): 17 to 20 s each on 4 vCPUs (AMD EPYC).", "PBEsol+U single point, 2 runs (30 atoms, spin-polarised): 30 s (128 k-points) and 40 s (120 k-points) on 16 vCPUs (Intel Xeon).", "PBEsol+U search for the lowest filling of the orbitals (30 atoms, 8 k-points, spin-polarised, light settings): 10 s on 4 vCPUs (AMD EPYC).", "PBEsol+U relaxation (30 atoms, 48 k-points, spin-polarised, 7 steps): 33 s on 16 vCPUs (Intel Xeon).", "PBEsol+U single point with band energies, 2 runs (30 atoms, 120 k-points, spin-polarised): 40 s (bands at 21 k-points) and 2.9 min (bands at 120 k-points) on 16 vCPUs (Intel Xeon).", "PBEsol+U DFPT Γ-point phonons, permittivity and Born charges with their ground state (30 atoms, 72 k-points, 480-point k-mesh for the density and further k-points of its own for the field's response, spin-polarised): 16 min on 32 vCPUs (Intel Xeon).", "Together these used 64 vCPU-hours."]}}